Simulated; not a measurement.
{"material": "amorphous Ba₂Sc₂O₅ on GaN", "family": "amorphous insulators on GaN and silicon carbide", "design": {"channel": "GaN", "host": "Ba", "guest": "Sc", "share": 0.5, "nitrogen": 0}, "what": "one cell of amorphous Ba₂Sc₂O₅", "formula": "Ba22Sc22O55", "method": "Quenched from the melt with the learned potential PET-MAD, which also gave the vibrations, and relaxed with its cell in r²SCAN (our DFT code). The gap with vibrations is from one snapshot, so its difference from the gap at rest is noisy. A gap is at Γ. It passes over one filled level for every 20 anions, and up to as many empty ones that are spread over fewer than ten atoms. Our DFT code is version 0.2.0, and VASP is version 6.6.1, in our patched build r10. PET-MAD gives forces in two ways, as the gradient of its energy and by a quicker direct prediction, which needn't agree with it. This cell was quenched with the gradient, and the glasses in the method's own check against measurements with the direct forces. The optical permittivity is from r²SCAN in VASP.", "check_against_measurements": {"summary": "Barriers for holes were compared with 18 photoemission values from three groups, mostly of simple oxides on GaN. A change of insulator within one group's values was 0.63 eV off, against 1.03 eV for predicting no change, but among the metal oxides alone it was hardly better than predicting no change. Barriers for electrons failed the same check (1.6 eV off, no better than no change), and oxynitrides, the interface's own dipole and the other properties are unchecked.", "properties": {"barrier for holes": {"bar": "missed, with an error in a change of 0.63 eV, where 0.5 was allowed and predicting no change gives 1.03", "least_change_taken_as_resolved": "0.65 eV"}}, "failed": {"barrier for electrons": "an error in a change of 1.63 eV, against a bar of 0.50 and 1.60 for predicting no change"}}, "known_limit": "Against 12 measured cases on GaN and SiC, ten of this method's conduction edges were within about 0.8 eV, as often high as low. MgO's was about 3 eV too low, and that of an oxide of Al and Ti 1.5 eV too high. So a change in the barrier for electrons between insulators was no better than predicting none.", "caveats": ["By our own rule, a cell is partly crystallised if its cations' strongest Bragg peak is over half a perfect crystal's. Glassy ones have 0.15 to 0.4 of it, and some lie between.", "The hybrid's gaps of these glasses can miss those of real films by about 2 eV either way. Silica's is 9.9 eV against a measured 8.9 (Afanas'ev and Stesmans, 2000), and MgO's barriers on GaN are 2.3 eV for holes and 0.1 for electrons, against a measured 1.2 and 2.8 (Supardan and colleagues, 2019)."], "quench_ps": 13.8, "partly_crystallised": false, "density_g_cm3": 4.473, "optical_permittivity_zz": 3.583, "gap_ev": {"r2scan": 3.402, "hse06": 4.311, "dielectric_dependent_pbe0": 5.283, "dielectric_dependent_pbe0_with_vibrations": 5.093}, "cations": {"Ba": {"anions_around": 5.727, "median_bond_angstrom": 2.735}, "Sc": {"anions_around": 4.591, "median_bond_angstrom": 2.029}}, "largest_force_left_ev_angstrom": 0.025, "structure_from_learned_potential": {"lattice_angstrom": [[12.236, 0.0, 0.0], [0.0, 12.236, 0.0], [0.0, 0.0, 12.236]], "sites_fractional": [["Ba", 0.0647, 0.8632, 0.1269], ["Ba", 0.8509, 0.8034, 0.3831], ["Ba", 0.3431, 0.413, 0.0014], ["Sc", 0.0258, 0.7647, 0.8449], ["Sc", 0.6352, 0.023, 0.5516], ["O", 0.6667, 0.8289, 0.9741], ["O", 0.2986, 0.5948, 0.0906], ["Ba", 0.8935, 0.9815, 0.6582], ["O", 0.1423, 0.6789, 0.2406], ["O", 0.9704, 0.5009, 0.156], ["O", 0.3233, 0.5682, 0.8448], ["O", 0.213, 0.0397, 0.8114], ["O", 0.1439, 0.1046, 0.3355], ["Ba", 0.3666, 0.9698, 0.9747], ["O", 0.4916, 0.9718, 0.8153], ["O", 0.9407, 0.2653, 0.3816], ["O", 0.5369, 0.3519, 0.8579], ["O", 0.7781, 0.9847, 0.4866], ["Sc", 0.244, 0.6774, 0.9487], ["O", 0.5451, 0.8921, 0.5521], ["Sc", 0.1986, 0.0811, 0.6552], ["O", 0.2958, 0.4765, 0.6173], ["Ba", 0.5399, 0.6482, 0.1062], ["O", 0.8298, 0.4841, 0.4028], ["Ba", 0.0342, 0.5067, 0.3773], ["O", 0.6655, 0.3807, 0.5478], ["Sc", 0.6497, 0.9654, 0.828], ["Ba", 0.7179, 0.2859, 0.7247], ["O", 0.2632, 0.9786, 0.5475], ["O", 0.6466, 0.0075, 0.1947], ["Sc", 0.6265, 0.753, 0.6136], ["O", 0.1892, 0.3134, 0.4531], ["O", 0.987, 0.1773, 0.8985], ["Sc", 0.7308, 0.9423, 0.0767], ["O", 0.2208, 0.6991, 0.5807], ["Sc", 0.8123, 0.3454, 0.4696], ["Ba", 0.8039, 0.1015, 0.3081], ["Sc", 0.073, 0.7668, 0.5609], ["O", 0.2602, 0.2276, 0.6733], ["O", 0.2441, 0.9072, 0.2741], ["Ba", 0.4962, 0.5068, 0.7126], ["O", 0.3016, 0.2343, 0.193], ["O", 0.7824, 0.3348, 0.9311], ["Sc", 0.2859, 0.7413, 0.1963], ["Ba", 0.3704, 0.8393, 0.6669], ["Ba", 0.8459, 0.6759, 0.0986], ["Sc", 0.258, 0.0729, 0.2015], ["O", 0.5691, 0.3956, 0.1022], ["Ba", 0.4456, 0.1782, 0.7735], ["O", 0.4737, 0.2881, 0.612], ["O", 0.0179, 0.91, 0.9201], ["Ba", 0.9628, 0.489, 0.924], ["O", 0.4185, 0.3612, 0.4049], ["O", 0.0675, 0.5258, 0.7403], ["O", 0.9848, 0.8009, 0.6904], ["O", 0.6989, 0.6292, 0.2246], ["O", 0.857, 0.8804, 0.16], ["Sc", 0.1741, 0.9601, 0.4112], ["Sc", 0.3236, 0.3313, 0.5629], ["Sc", 0.7204, 0.7096, 0.8559], ["O", 0.2881, 0.8054, 0.043], ["O", 0.6898, 0.2857, 0.3496], ["O", 0.0833, 0.6677, 0.9979], ["O", 0.6752, 0.0825, 0.7034], ["O", 0.8793, 0.6807, 0.8701], ["Ba", 0.3381, 0.607, 0.4432], ["Sc", 0.5597, 0.2828, 0.4668], ["Ba", 0.5348, 0.1979, 0.195], ["Sc", 0.0701, 0.2023, 0.4457], ["O", 0.6662, 0.6299, 0.7262], ["O", 0.407, 0.0358, 0.1673], ["O", 0.7381, 0.0559, 0.9496], ["Sc", 0.2826, 0.3341, 0.3153], ["O", 0.1936, 0.4427, 0.2486], ["O", 0.7101, 0.8449, 0.7411], ["O", 0.1876, 0.7396, 0.8052], ["O", 0.1395, 0.4198, 0.0109], ["O", 0.8644, 0.2093, 0.1268], ["Ba", 0.4935, 0.919, 0.3271], ["Ba", 0.6312, 0.5613, 0.4044], ["Ba", 0.0679, 0.2742, 0.1367], ["Sc", 0.6411, 0.4165, 0.9625], ["O", 0.1629, 0.0599, 0.0671], ["O", 0.4881, 0.6674, 0.5712], ["O", 0.4228, 0.7209, 0.2776], ["O", 0.6794, 0.5765, 0.9608], ["O", 0.7289, 0.7048, 0.5062], ["O", 0.8886, 0.3493, 0.6192], ["Ba", 0.7807, 0.4069, 0.2017], ["Ba", 0.8626, 0.5831, 0.6342], ["O", 0.5615, 0.1194, 0.4428], ["Ba", 0.0635, 0.3163, 0.7216], ["Sc", 0.8388, 0.1864, 0.9749], ["Sc", 0.2121, 0.5905, 0.7156], ["Sc", 0.1315, 0.5485, 0.1299], ["O", 0.0563, 0.1259, 0.5913], ["Sc", 0.0912, 0.0515, 0.9185], ["O", 0.9803, 0.6671, 0.4866], ["O", 0.0397, 0.8921, 0.4586]]}, "structure_after_r2scan": {"lattice_angstrom": [[12.168, 0.072, -0.269], [0.072, 12.252, -0.006], [-0.269, -0.006, 12.182]], "sites_fractional": [["Ba", 0.0657, 0.8586, 0.1263], ["Ba", 0.8312, 0.804, 0.3758], ["Ba", 0.3505, 0.4117, 0.0053], ["Sc", 0.0274, 0.7607, 0.8416], ["Sc", 0.6246, 0.029, 0.5526], ["O", 0.6648, 0.8316, 0.9719], ["O", 0.2998, 0.5893, 0.0944], ["Ba", 0.8884, 0.9818, 0.6643], ["O", 0.1486, 0.6748, 0.2409], ["O", 0.9703, 0.5004, 0.1492], ["O", 0.3281, 0.567, 0.8486], ["O", 0.2047, 0.0434, 0.8126], ["O", 0.1425, 0.102, 0.3326], ["Ba", 0.3603, 0.969, 0.9692], ["O", 0.488, 0.9715, 0.815], ["O", 0.9433, 0.2739, 0.3802], ["O", 0.5327, 0.3576, 0.8678], ["O", 0.7673, 0.9893, 0.4912], ["Sc", 0.2508, 0.6744, 0.9498], ["O", 0.5394, 0.8955, 0.5506], ["Sc", 0.1975, 0.0814, 0.6552], ["O", 0.2924, 0.4747, 0.6221], ["Ba", 0.5389, 0.6792, 0.0905], ["O", 0.8232, 0.484, 0.3909], ["Ba", 0.0315, 0.5054, 0.3729], ["O", 0.6665, 0.3917, 0.5439], ["Sc", 0.6476, 0.965, 0.8295], ["Ba", 0.7168, 0.2942, 0.7243], ["O", 0.2542, 0.9741, 0.55], ["O", 0.6586, 0.0054, 0.2042], ["Sc", 0.6196, 0.7542, 0.612], ["O", 0.1942, 0.3113, 0.4514], ["O", 0.9807, 0.1758, 0.8955], ["Sc", 0.7329, 0.9422, 0.08], ["O", 0.2114, 0.6964, 0.5786], ["Sc", 0.8101, 0.3491, 0.4691], ["Ba", 0.8252, 0.0916, 0.3149], ["Sc", 0.0648, 0.7686, 0.551], ["O", 0.2675, 0.2247, 0.6724], ["O", 0.2486, 0.902, 0.2742], ["Ba", 0.4961, 0.5095, 0.715], ["O", 0.3044, 0.2271, 0.1975], ["O", 0.782, 0.3352, 0.9401], ["Sc", 0.2923, 0.7356, 0.198], ["Ba", 0.3657, 0.8365, 0.6685], ["Ba", 0.8433, 0.6724, 0.1027], ["Sc", 0.263, 0.0655, 0.2035], ["O", 0.5843, 0.392, 0.114], ["Ba", 0.454, 0.1801, 0.7783], ["O", 0.4827, 0.2935, 0.6175], ["O", 0.0157, 0.907, 0.914], ["Ba", 0.9595, 0.4888, 0.9196], ["O", 0.4186, 0.3712, 0.4103], ["O", 0.0666, 0.5305, 0.7409], ["O", 0.982, 0.7987, 0.6835], ["O", 0.6925, 0.6869, 0.2295], ["O", 0.8658, 0.8823, 0.1584], ["Sc", 0.1717, 0.9564, 0.4067], ["Sc", 0.3266, 0.3315, 0.5661], ["Sc", 0.7214, 0.7117, 0.8548], ["O", 0.3159, 0.7958, 0.0443], ["O", 0.6956, 0.2726, 0.3586], ["O", 0.0896, 0.6687, 0.996], ["O", 0.6688, 0.0872, 0.7073], ["O", 0.8804, 0.6814, 0.8704], ["Ba", 0.3298, 0.6032, 0.4445], ["Sc", 0.5589, 0.2885, 0.4694], ["Ba", 0.5408, 0.1878, 0.2072], ["Sc", 0.0741, 0.2032, 0.4425], ["O", 0.6662, 0.6304, 0.7256], ["O", 0.411, 0.0269, 0.1666], ["O", 0.7339, 0.0554, 0.9537], ["Sc", 0.2854, 0.3309, 0.3166], ["O", 0.1914, 0.4368, 0.2468], ["O", 0.7077, 0.8455, 0.7415], ["O", 0.1911, 0.741, 0.8067], ["O", 0.1421, 0.4177, 0.0055], ["O", 0.8732, 0.1959, 0.1281], ["Ba", 0.5054, 0.9068, 0.327], ["Ba", 0.6225, 0.5685, 0.3827], ["Ba", 0.0779, 0.2701, 0.128], ["Sc", 0.6424, 0.4199, 0.9715], ["O", 0.1644, 0.0541, 0.0658], ["O", 0.476, 0.6732, 0.5781], ["O", 0.4284, 0.7096, 0.2839], ["O", 0.6805, 0.581, 0.967], ["O", 0.7151, 0.7044, 0.5019], ["O", 0.8876, 0.3531, 0.6241], ["Ba", 0.7941, 0.3825, 0.2014], ["Ba", 0.8589, 0.5868, 0.6281], ["O", 0.5436, 0.1256, 0.4431], ["Ba", 0.0687, 0.3175, 0.724], ["Sc", 0.8372, 0.1827, 0.9747], ["Sc", 0.2107, 0.592, 0.7159], ["Sc", 0.1347, 0.5468, 0.1271], ["O", 0.0548, 0.1307, 0.5887], ["Sc", 0.0854, 0.0489, 0.9169], ["O", 0.9706, 0.6674, 0.4767], ["O", 0.0338, 0.8927, 0.4434]]}, "run_times": ["r²SCAN and HSE06 on the channel's crystal in our DFT code (4 atoms): 11 s on 16 vCPUs (Intel Xeon).", "melt and quench of the insulator on the channel with PET-MAD, 10 runs (276 atoms): 1,016 to 2,863 s each on 16 vCPUs (AMD EPYC, Intel Xeon).", "r²SCAN relaxation of the stack in our DFT code, 10 runs (366 atoms): 542 to 1,693 s each on 16 vCPUs (Intel Xeon).", "melt, quench and vibrations of the glass with PET-MAD, on its energy's gradient, 6 runs (99 atoms): 3,218 to 3,469 s each on 4 vCPUs (AMD EPYC).", "r²SCAN relaxation of the glass in our DFT code, 6 runs (99 atoms): 123 to 470 s each on 16 vCPUs (AMD EPYC, Intel Xeon).", "levels of the glass in our DFT code, once with HSE06 and twice with dielectric-dependent PBE0, 6 runs (99 atoms): 305 to 366 s each on 16 vCPUs (AMD EPYC)."]}